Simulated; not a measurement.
{"formula": "Tl6CdF8", "space_group": "R-3", "property": "relaxed structure and formation energy", "method": {"name": "r²SCAN", "program": "our DFT code", "known_error": "On oxides and halides in our tests, it missed measured formation enthalpies by 0.07 eV per atom and volumes by 1% on average. Its competing phases and elements may have used any of our builds. Put on one zero, their energies agreed within 0.13 meV per atom in nine of ten, but about one magnetic run in fifty ended in another state."}, "notes": ["A learned potential took the relaxation's first steps, and DFT finished it. No distortion of lower symmetry was looked for, except any that an order of spins or orbitals brings, so the crystal may be unstable against one.", "The values with spin–orbit coupling rest on a further run, with no atom moved. All the others leave it out. In our tests on six compounds, our DFT code and VASP differed by 0.01 eV per atom on average in the coupling's effect on the formation energy.", "The hull is built from a list of measured and predicted phases of these elements, in the same method. Most of those were relaxed by a learned potential and then loosely by DFT, which in a few left the potential's cell as it was.", "Without spin–orbit coupling, which lowers free atoms of Tl, Pb, Bi and Po, the cohesive energy is too high.", "A label such as F1 counts that element's sites, in the structure's order.", "The formation energy is relative to hcp Tl, hcp Cd and F₂ molecules.", "Our list of phases has no other structure of this formula, so none was compared.", "Without spin–orbit coupling, the gap in r²SCAN of a halide of Tl or Pb is typically about 10% too narrow.", "With spin–orbit coupling a gap in r²SCAN is usually too narrow, so it needn't be nearer the real one than the gap without."], "structure": {"cell": {"a": 8.475, "c": 15.379}, "sites": [["Tl", "18f", 0.0452, 0.3045, 0.241], ["Cd", "3a", 0, 0, 0], ["F", "6c", 0, 0, 0.2672], ["F", "18f", 0.0395, 0.8016, 0.9194]], "relaxed_in": "r²SCAN", "before_relaxation": {"source": "a calculated one from the Alexandria database", "space_group": "R-3", "cell": {"a": 8.829, "c": 15.595}, "sites": [["Tl", "18f", 0.0343, 0.2918, 0.2425], ["Cd", "3a", 0, 0, 0], ["F", "6c", 0, 0, 0.2769], ["F", "18f", 0.0371, 0.8042, 0.9195]]}}, "values": {"formation_energy_eV_per_atom": -1.975, "energy_above_hull_meV_per_atom": 33, "cohesive_energy_eV_per_atom": 3.35, "band_gap_eV": 3.62, "gap_is_direct": true, "least_direct_gap_eV": 3.62, "density_g_per_cm3": 7.76, "volume_Å3_per_atom": 21.26, "magnetic_order": "none", "formation_energy_with_spin_orbit_eV_per_atom": -1.906, "band_gap_with_spin_orbit_eV": 3.44, "least_direct_gap_with_spin_orbit_eV": 3.44, "dimensions_of_bonding": 3, "is_polar": false, "nearest_neighbours_Å": {"Cd–F": 2.24, "Tl–F": 2.45}, "neighbours": {"Tl": "3 F (1 at 2.45, 1 at 2.50 and 1 at 2.60 Å) [TlF₃ trigonal pyramid; 1 more F at 3.09 Å]", "Cd": "6 F at 2.24 Å [CdF₆ octahedron]", "F1": "3 Tl at 2.45 Å", "F2": "1 Cd at 2.24 Å and 2 Tl at 2.50 and 2.60 Å"}, "shortest_distances_of_other_pairs_Å": {"Tl–Tl": 3.4, "Tl–Cd": 3.63}, "lowest_mixture_of_other_formulas": [{"formula": "TlF", "space_group": "Pbcm", "share_of_atoms": 0.667, "formation_energy_eV_per_atom": -1.882, "structure_is_from": "the Materials Project"}, {"formula": "TlCdF3", "space_group": "Pbam", "share_of_atoms": 0.333, "formation_energy_eV_per_atom": -2.26, "structure_is_from": "the Materials Project"}], "energy_above_that_mixture_meV_per_atom": 33}, "notes_on_the_results": {"notes": ["Through its 3 F, Tl shares an edge with 1 Tl, and corners with 2 Tl (Tl–F–Tl 117°) and 2 Cd. Through its 6 F, Cd shares corners with 12 Tl.", "The relaxed crystal is itself among the listed phases, one from Alexandria.", "No moments survive from a start with parallel spins.", "The band gap is direct, at a point near k = (0.45, 0.15, 0.16). Here k is in the reciprocal axes of the conventional cell."]}, "run_times": {"relaxation_and_ground_state": ["The learned potential PET-MAD, first guess at the structure, which DFT may not use (15 atoms): 11 s on 4 vCPUs (AMD EPYC).", "Our DFT code, r²SCAN single point, 2 runs (15 atoms): 9 s (3×3×3 k-mesh) and 17 s (50 k-points, spin-polarised) on 4 vCPUs (Intel Xeon).", "Our DFT code, r²SCAN relaxation, 2 runs (15 atoms): 9 s (162 k-points, 2 steps) and 11 s (50 k-points, 7 steps) on 16 vCPUs (Intel Xeon).", "Our DFT code, r²SCAN single point with band energies, 3 runs (15 atoms, 32 k-points): from 4 s to 12 s (both of those: bands at 45 k-points) on 16 vCPUs, summing to 25 s.", "Our DFT code, r²SCAN+SOC single point with band energies, 2 runs (15 atoms, 3×3×3 k-mesh): 6 s (bands at 13 k-points) and 32 s (with a search for the band edges over many further k-points) on 16 vCPUs.", "Together these used 25 vCPU-minutes."]}}